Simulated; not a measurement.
{"material": "amorphous SiO₂/largely crystalline HfO₂ with an oxide layer of 50% B and 50% Bi", "family": "dipole layers between amorphous silica and largely crystalline hafnia", "design": {"dopant": "Bi", "codopant": "B", "share": 50}, "added_cations_1e14_per_cm2": {"B": 3.63, "Bi": 3.63}, "method": "Learned potentials made this structure. NEP89 quenched the two films, and PET-MAD relaxed them, and then, with every mass set to 25 u, melted the middle of the stack at 5000 K, held it at 3200 K for 4.5 ps, cooled it to 1400 K in 9 ps and then to 100 K, and relaxed it. r²SCAN at 500 eV (PAW, Γ point, dipole correction) then relaxed it for up to 12 steps, towards 0.12 eV/Å. Atoms tagged 0 stayed where the potentials put them, and those tagged 2 moved as one body. The undoped stacks' and crystalline oxides' values were calculated beforehand in the DFT code, with the same PAW files. A threshold shift is the vacuum step of a blank, which is the same stack with a layer of HfO₂, less this stack's.", "check_against_measurements": "This method missed its check: for six elements, differences between mean shifts were 0.32 V off, where 0.25 was allowed and predicting no change gives 0.44. That supports a large change's direction, and not its size. The other quantities are unchecked. No measured shift was compared for B. No measured shift was compared for Bi.", "limits": "There is no silicon channel, gate metal or fixed charge, and the layer was put at the interface by hand. The potentials have no explicit long-range electrostatics. PET-MAD's energies favour large dipoles more than r²SCAN's do, so it probably exaggerates differences between layers. The slab's free faces can set its gap. The melt's height is fixed by an assumed volume for each oxide, which the added thickness mostly repeats.", "note": "This is one small glass. Its step scatters from glass to glass by 0.6 to 1.2 V, depending on the layer, so only the mean of many is a prediction. A state's shares are as the DFT code divides it among the atoms, and another division would give other shares.", "zero_of_the_shifts": "The blank only adds HfO₂ to HfO₂, which should shift nothing, yet its vacuum step lies 0.26 ± 0.05 V from that of the stack with no layer, for an unknown cause. So the zero of these shifts is unsure by about that much, and those from the blank were mostly more negative than the measured ones.", "threshold_shift_of_all_cells_V": {"mean": -0.601, "standard_error": 0.066, "cells": 128, "mean_from_the_stack_with_no_layer": -0.336}, "r2SCAN": {"vacuum_step_hafnia_less_silica_eV": 0.232, "slab_gap_eV": 3.025, "highest_filled_state_shares": {"O": 0.81, "Si": 0.01, "Hf": 0.02, "B": 0.02, "Bi": 0.14}, "lowest_empty_state_shares": {"O": 0.45, "Si": 0.05, "Hf": 0.0, "B": 0.0, "Bi": 0.5}, "threshold_shift_V": -1.248, "largest_force_left_eV_per_angstrom": 0.118, "dopants": {"B": {"effective_coordination_number": 2.7, "oxygen_bond_angstrom": 1.349, "share_of_its_oxygens_on_Si": 0.11, "share_of_its_oxygens_on_Hf": 0.56}, "Bi": {"effective_coordination_number": 3.36, "oxygen_bond_angstrom": 2.153, "share_of_its_oxygens_on_Si": 0.69, "share_of_its_oxygens_on_Hf": 0.15}}, "Si_O_Si_bridges": 43, "oxygens_on_one_Si": 10, "O_O_bonds": 0}, "structure_from_the_learned_potentials": {"cell_angstrom": [10.5, 10.5, 29.0], "elements": "O Si O O O Si Si Si Si O O Si O O O O Si O O O O O O Si O Si O O O O O Si O O O O Si O O Si O O Si O Si Si O O O Si Si Si Si O Si Si O Si O O O Si Si O O O O O O O O O O Hf O O O Hf Hf Hf O O O Hf O O O O Hf Hf Hf Hf O Hf Hf O O O O O Hf Hf O O O Hf Hf Hf O O O O O O O Hf O O O O O O O Hf O O Hf Hf Hf O O Hf O O O O Hf O O O O O O Hf B O O Bi O O O B B O O O Bi O O Bi O O B Bi", "tags": "10011101111111000001100011010111011110101011100001010001110100000111000122221112212121111111212211222121222122221112111221121212211122112211221211111111111111111111", "positions_angstrom": [[1.297, 10.474, 11.589], [4.524, 10.298, 5.753], [1.972, 4.996, 6.299], [3.238, 10.469, 9.711], [2.518, 4.2, 10.984], [3.651, 3.187, 11.94], [3.104, 3.962, 6.869], [1.95, 7.35, 13.659], [6.059, 8.9, 10.842], [0.832, 8.288, 10.347], [7.24, 7.827, 10.743], [0.467, 9.106, 11.715], [3.169, 1.688, 11.698], [7.634, 2.841, 10.263], [4.598, 0.019, 7.391], [3.506, 0.895, 5.09], [0.924, 6.164, 6.764], [7.426, 4.479, 6.146], [9.435, 8.549, 8.463], [1.219, 6.172, 14.462], [6.793, 10.208, 11.439], [1.912, 10.171, 6.695], [0.801, 6.593, 8.333], [9.848, 1.529, 6.097], [2.776, 6.82, 12.37], [8.101, 6.526, 11.119], [3.828, 8.836, 5.529], [8.746, 1.309, 12.07], [4.62, 3.964, 6.202], [3.898, 3.399, 13.507], [4.184, 6.208, 10.278], [10.366, 7.52, 9.314], [3.237, 8.404, 8.047], [7.723, 3.581, 12.904], [8.499, 6.39, 12.643], [5.318, 6.072, 12.738], [2.258, 0.846, 10.646], [7.57, 10.186, 7.346], [9.912, 3.578, 11.464], [2.565, 8.672, 6.573], [9.367, 9.326, 11.772], [9.697, 3.078, 6.504], [8.454, 2.844, 11.702], [4.779, 8.409, 11.696], [4.285, 6.855, 11.808], [2.15, 1.126, 5.973], [9.974, 0.565, 7.41], [9.91, 5.659, 6.38], [6.497, 2.114, 6.733], [3.797, 4.695, 9.919], [7.138, 0.727, 6.163], [8.379, 10.492, 11.249], [8.919, 4.444, 6.852], [8.658, 4.427, 8.47], [4.135, 9.626, 8.676], [7.329, 4.186, 9.429], [5.503, 9.145, 9.347], [3.869, 3.628, 15.191], [6.092, 4.233, 8.348], [1.366, 1.829, 9.726], [2.488, 2.455, 6.869], [8.942, 10.105, 8.228], [6.124, 3.7, 6.805], [1.508, 7.546, 6.09], [8.492, 1.073, 5.318], [7.182, 5.348, 10.491], [8.708, 0.239, 9.677], [9.448, 6.514, 10.17], [3.309, 4.565, 8.334], [6.03, 0.002, 5.217], [0.724, 1.404, 5.24], [4.752, 3.638, 10.768], [3.579, 2.742, 22.092], [5.329, 3.859, 22.374], [0.082, 5.269, 21.892], [5.322, 5.23, 23.842], [3.451, 4.268, 18.208], [7.058, 0.326, 19.7], [6.99, 5.511, 19.701], [7.082, 1.276, 23.483], [7.08, 0.019, 21.901], [8.879, 1.42, 19.8], [1.828, 10.479, 23.855], [5.314, 2.869, 18.213], [7.076, 7.993, 22.084], [5.39, 9.43, 20.249], [3.52, 1.736, 18.241], [3.468, 6.925, 18.203], [1.862, 8.101, 18.749], [3.64, 0.422, 19.847], [0.019, 5.539, 19.76], [1.904, 2.922, 18.642], [3.567, 5.27, 21.892], [8.704, 2.913, 18.361], [8.833, 3.857, 22.376], [8.826, 5.232, 23.843], [5.368, 1.473, 19.899], [5.292, 4.141, 20.103], [8.834, 10.48, 23.853], [5.33, 10.48, 23.856], [5.327, 9.11, 22.383], [3.598, 5.536, 19.784], [3.576, 0.018, 21.899], [5.282, 6.716, 19.961], [0.082, 2.742, 22.094], [3.573, 6.521, 23.477], [1.83, 3.86, 22.38], [0.105, 0.294, 19.805], [0.081, 0.02, 21.895], [0.075, 7.994, 22.087], [5.333, 2.422, 23.903], [1.822, 7.673, 23.907], [8.845, 4.106, 20.157], [4.956, 2.93, 16.136], [0.537, 0.439, 16.064], [3.581, 1.273, 23.483], [4.458, 8.594, 16.429], [0.075, 7.088, 18.317], [8.733, 6.614, 19.945], [1.832, 2.422, 23.91], [5.327, 7.67, 23.905], [0.306, 1.647, 18.089], [0.192, 4.218, 18.206], [7.074, 6.523, 23.472], [9.346, 2.25, 16.426], [7.072, 5.268, 21.888], [5.236, 8.228, 18.505], [8.827, 9.11, 22.379], [0.081, 1.271, 23.483], [9.0, 8.408, 16.414], [1.634, 9.351, 20.316], [8.652, 8.053, 18.477], [7.083, 2.744, 22.089], [8.823, 7.672, 23.904], [6.968, 6.95, 18.139], [1.844, 4.099, 20.268], [1.825, 9.11, 22.38], [3.575, 7.993, 22.093], [7.038, 1.704, 18.105], [3.505, 9.422, 18.616], [1.826, 5.23, 23.854], [8.831, 2.423, 23.91], [8.942, 9.366, 20.094], [0.075, 6.524, 23.477], [10.36, 1.463, 16.751], [7.003, 9.426, 18.267], [2.312, 3.418, 15.755], [0.6, 3.736, 9.817], [1.815, 6.601, 20.116], [7.32, 8.605, 14.553], [0.429, 9.633, 18.055], [8.166, 8.542, 15.466], [0.978, 9.887, 16.804], [1.998, 8.971, 16.515], [7.093, 4.187, 18.172], [1.798, 1.435, 20.092], [5.691, 6.752, 14.752], [3.07, 8.121, 14.586], [7.218, 5.43, 15.19], [2.01, 5.461, 16.342], [0.846, 8.377, 13.085], [3.96, 5.286, 15.352], [3.261, 8.634, 15.856], [8.832, 4.897, 14.098]]}, "structure_after_r2SCAN": {"cell_angstrom": [10.5, 10.5, 29.0], "elements": "O Si O O O Si Si Si Si O O Si O O O O Si O O O O O O Si O Si O O O O O Si O O O O Si O O Si O O Si O Si Si O O O Si Si Si Si O Si Si O Si O O O Si Si O O O O O O O O O O Hf O O O Hf Hf Hf O O O Hf O O O O Hf Hf Hf Hf O Hf Hf O O O O O Hf Hf O O O Hf Hf Hf O O O O O O O Hf O O O O O O O Hf O O Hf Hf Hf O O Hf O O O O Hf O O O O O O Hf B O O Bi O O O B B O O O Bi O O Bi O O B Bi", "tags": "10011101111111000001100011010111011110101011100001010001110100000111000122221112212121111111212211222121222122221112111221121212211122112211221211111111111111111111", "positions_angstrom": [[1.154, 10.589, 11.423], [4.524, 10.298, 5.753], [1.972, 4.996, 6.299], [3.204, 10.485, 9.665], [2.472, 4.266, 10.929], [3.548, 3.217, 11.864], [3.104, 3.962, 6.869], [1.853, 7.376, 13.488], [6.053, 8.91, 10.832], [0.822, 8.304, 10.321], [7.231, 7.84, 10.726], [0.413, 9.187, 11.633], [3.099, 1.717, 11.601], [7.627, 2.85, 10.258], [4.598, 0.019, 7.391], [3.506, 0.895, 5.09], [0.924, 6.164, 6.764], [7.426, 4.479, 6.146], [9.435, 8.549, 8.463], [1.05, 6.174, 14.164], [6.755, 10.247, 11.392], [1.912, 10.171, 6.695], [0.801, 6.593, 8.333], [9.848, 1.529, 6.097], [2.708, 6.89, 12.206], [8.095, 6.537, 11.112], [3.828, 8.836, 5.529], [8.716, 1.314, 12.069], [4.62, 3.964, 6.202], [3.663, 3.456, 13.421], [4.21, 6.236, 10.236], [10.358, 7.518, 9.308], [3.237, 8.404, 8.047], [7.7, 3.602, 12.882], [8.545, 6.381, 12.607], [5.253, 6.126, 12.732], [2.198, 0.907, 10.525], [7.57, 10.186, 7.346], [9.922, 3.549, 11.462], [2.565, 8.672, 6.573], [9.309, 9.33, 11.708], [9.697, 3.078, 6.504], [8.445, 2.855, 11.706], [4.756, 8.448, 11.666], [4.257, 6.9, 11.765], [2.15, 1.126, 5.973], [9.974, 0.565, 7.41], [9.91, 5.659, 6.38], [6.497, 2.114, 6.733], [3.787, 4.736, 9.9], [7.138, 0.727, 6.163], [8.339, 10.522, 11.224], [8.919, 4.444, 6.852], [8.658, 4.427, 8.47], [4.135, 9.626, 8.676], [7.324, 4.195, 9.43], [5.501, 9.143, 9.331], [3.641, 3.79, 15.067], [6.092, 4.233, 8.348], [1.376, 1.919, 9.574], [2.488, 2.455, 6.869], [8.942, 10.105, 8.228], [6.124, 3.7, 6.805], [1.508, 7.546, 6.09], [8.492, 1.073, 5.318], [7.166, 5.369, 10.469], [8.696, 0.272, 9.656], [9.434, 6.508, 10.138], [3.309, 4.565, 8.334], [6.03, 0.002, 5.217], [0.724, 1.404, 5.24], [4.705, 3.656, 10.745], [3.368, 3.145, 21.702], [5.118, 4.261, 21.984], [-0.128, 5.671, 21.502], [5.112, 5.632, 23.452], [3.296, 4.649, 17.873], [6.895, 0.696, 19.33], [6.78, 5.923, 19.323], [6.871, 1.678, 23.093], [6.869, 0.422, 21.511], [8.704, 1.827, 19.468], [1.617, 10.882, 23.465], [5.166, 3.225, 17.953], [6.866, 8.395, 21.694], [5.198, 9.831, 19.85], [3.353, 2.111, 17.922], [3.238, 7.306, 17.766], [1.65, 8.498, 18.364], [3.449, 0.8, 19.479], [-0.178, 5.936, 19.373], [1.725, 3.282, 18.237], [3.357, 5.672, 21.502], [8.524, 3.297, 18.022], [8.622, 4.26, 21.986], [8.615, 5.635, 23.453], [5.202, 1.852, 19.566], [5.092, 4.547, 19.762], [8.624, 10.882, 23.463], [5.119, 10.883, 23.466], [5.116, 9.513, 21.993], [3.394, 5.943, 19.414], [3.365, 0.421, 21.509], [5.071, 7.123, 19.543], [-0.129, 3.145, 21.704], [3.362, 6.923, 23.087], [1.619, 4.262, 21.99], [-0.089, 0.681, 19.414], [-0.13, 0.423, 21.505], [-0.135, 8.397, 21.697], [5.122, 2.825, 23.513], [1.611, 8.076, 23.517], [8.668, 4.512, 19.762], [4.814, 3.143, 15.914], [0.342, 0.881, 15.652], [3.37, 1.676, 23.093], [4.343, 9.064, 16.083], [-0.128, 7.484, 17.918], [8.519, 7.02, 19.538], [1.621, 2.825, 23.52], [5.116, 8.073, 23.515], [0.055, 2.052, 17.692], [0.016, 4.634, 17.8], [6.864, 6.926, 23.082], [9.172, 2.72, 15.991], [6.861, 5.671, 21.498], [5.046, 8.65, 18.097], [8.617, 9.513, 21.989], [-0.129, 1.674, 23.093], [8.803, 8.777, 15.98], [1.41, 9.738, 19.926], [8.442, 8.433, 18.062], [6.873, 3.146, 21.699], [8.612, 8.075, 23.514], [6.761, 7.325, 17.7], [1.63, 4.496, 19.86], [1.614, 9.513, 21.99], [3.364, 8.396, 21.703], [6.893, 2.075, 17.764], [3.294, 9.794, 18.259], [1.615, 5.633, 23.464], [8.62, 2.826, 23.52], [8.737, 9.765, 19.67], [-0.136, 6.927, 23.087], [10.162, 1.897, 16.335], [6.811, 9.812, 17.871], [2.108, 3.615, 15.724], [0.557, 3.805, 9.801], [1.614, 7.011, 19.725], [7.131, 8.63, 14.106], [0.279, 10.04, 17.622], [7.987, 8.747, 15.009], [0.834, 10.334, 16.384], [1.88, 9.48, 16.053], [6.887, 4.558, 17.845], [1.586, 1.82, 19.69], [5.628, 6.794, 14.744], [2.941, 8.058, 14.503], [7.194, 5.518, 15.107], [1.845, 5.768, 16.143], [0.841, 8.53, 13.013], [3.754, 5.438, 15.122], [3.13, 8.946, 15.557], [8.829, 4.884, 14.105]]}, "run_times": ["melt and quench of 2 cells with the learned potential PET-MAD, 64 runs (164 atoms): 2,165 to 8,249 s each on 4 vCPUs (AMD EPYC, Intel Xeon).", "r²SCAN relaxation, 128 runs (164 atoms): 113 to 926 s each on 16 vCPUs (AMD EPYC, Intel Xeon).", "HSE06 single point, 4 runs (164 atoms): 850 to 1,168 s each on 16 vCPUs (Intel Xeon)."]}